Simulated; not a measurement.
{"formula": "Y4SbAsTe2", "space_group": "P2/m", "property": "relaxed structure and formation energy", "method": {"name": "r²SCAN+rVV10", "program": "dft"}, "notes": ["A learned potential took the relaxation's first steps, and DFT finished it. No distortion of lower symmetry was looked for, except any that an order of spins or orbitals brings, so the crystal may be unstable against one.", "The values with spin–orbit coupling rest on a further run, with no atom moved. All the others leave it out.", "The hull is built from a list of measured and predicted phases of these elements, in the same method. Most of those were relaxed by a learned potential and then loosely by DFT, which in a few left the potential's cell as it was.", "In our tests the cohesive energies of 22 transition metals missed by 0.4 eV per atom on average, and a compound carries its elements' errors in proportion.", "The states at the Fermi level are averaged over about 0.1 eV.", "A label such as Y1 counts that element's sites, in the structure's order.", "The formation energy is relative to hcp Y (ferromagnetic in r²SCAN+rVV10, unlike the real metal; the moments lower that metal by about 40 meV per Y atom), rhombohedral Sb, grey As and trigonal Te.", "Our list of phases has no other structure of this formula, so none was compared."], "values": {"formation_energy_eV_per_atom": -1.639, "energy_above_hull_meV_per_atom": 18, "cohesive_energy_eV_per_atom": 5.17, "band_gap_eV": 0.0, "states_at_fermi_level_per_eV_per_atom": 0.4, "unenhanced_sommerfeld_coefficient_mJ_per_K2_per_mol_of_atoms": 0.94, "density_g_per_cm3": 5.98, "volume_Å3_per_atom": 28.01, "magnetic_order": "none", "formation_energy_with_spin_orbit_eV_per_atom": -1.635, "band_gap_with_spin_orbit_eV": 0.0, "states_at_fermi_level_with_spin_orbit_per_eV_per_atom": 0.4, "dimensions_of_bonding": 3, "is_polar": false, "nearest_neighbours_Å": {"Y–As": 2.89, "Y–Sb": 3.0, "Y–Te": 3.08}, "neighbours": {"Y1": "2 As at 2.90 Å, 1 Sb at 3.00 Å and 3 Te (1 at 3.08 and 2 at 3.19 Å)", "Y2": "1 As at 2.89 Å, 2 Sb at 3.00 Å and 3 Te (2 at 3.09 and 1 at 3.18 Å) [YAsTe₃, with angles of 86, 88, 92 and 178°]", "Sb": "6 Y at 3.00 Å [octahedron, angles 85 to 95°]", "As": "6 Y (2 at 2.89 and 4 at 2.90 Å)", "Te1": "6 Y (2 at 3.18 and 4 at 3.19 Å)", "Te2": "6 Y (2 at 3.08 and 4 at 3.09 Å)"}, "shortest_distances_of_other_pairs_Å": {"Y–Y": 3.92}, "lowest_mixture_of_other_formulas": [{"formula": "Y2AsTe", "space_group": "P6_3/mmc", "share_of_atoms": 0.5, "formation_energy_eV_per_atom": -1.787, "structure_is_by_analogy": true}, {"formula": "Y2SbTe", "space_group": "R-3m", "share_of_atoms": 0.5, "formation_energy_eV_per_atom": -1.527, "structure_is_by_analogy": true}], "energy_above_that_mixture_meV_per_atom": 18}, "structure": {"cell": {"a": 7.42, "b": 4.272, "c": 7.483, "beta": 109.11}, "sites": [["Y", "2m", 0.2702, 0, 0.7765], ["Y", "2n", 0.2551, 0.5, 0.231], ["Sb", "1a", 0, 0, 0], ["As", "1e", 0.5, 0.5, 0], ["Te", "1f", 0, 0.5, 0.5], ["Te", "1g", 0.5, 0, 0.5]], "relaxed_in": "r²SCAN+rVV10", "before_relaxation": {"source": "a calculated one from the Alexandria database", "space_group": "P2/m", "cell": {"a": 7.464, "b": 4.292, "c": 7.537, "beta": 109.19}, "sites": [["Y", "2m", 0.2708, 0, 0.7773], ["Y", "2n", 0.2563, 0.5, 0.2303], ["Sb", "1a", 0, 0, 0], ["As", "1e", 0.5, 0.5, 0], ["Te", "1f", 0, 0.5, 0.5], ["Te", "1g", 0.5, 0, 0.5]]}}, "notes_on_the_results": {"notes": ["Through its 2 As and 3 Te, Y1 shares edges with 8 Y, and corners with 9 Y (Y–As/Te–Y 88 to 180°). Through its 1 As and 3 Te, Y2 shares edges with 5 Y, and corners with 10 Y (Y–As/Te–Y 88 to 180°). That count leaves out Sb.", "No lower state came from starting with parallel spins."], "on_the_method": {"known_error": "On compounds with a large volume per atom in our tests, it missed measured formation enthalpies by 0.06 eV per atom and volumes by 1.7% on average. Its competing phases and elements may have used any of our builds. Put on one zero, their energies agreed within 0.13 meV per atom in nine of ten, but about one magnetic run in fifty ended in another state."}}, "run_times": {"relaxation_and_ground_state": ["The learned potential PET-MAD, first guess at the structure, which DFT may not use (8 atoms): 12 s on 4 vCPUs (Intel Xeon).", "r²SCAN+rVV10 single point, 2 runs (8 atoms): 12 s (128 k-points, light settings) and 16 s (48 k-points, spin-polarised) on 4 vCPUs (AMD EPYC).", "r²SCAN+rVV10 single point, 3 runs (8 atoms): from 8 s (128 k-points, spin-polarised, light settings) to 10 s (384 k-points) on 16 vCPUs (AMD EPYC), summing to 26 s.", "r²SCAN+rVV10 relaxation (8 atoms, 168 k-points, 5 steps): 17 s on 16 vCPUs (AMD EPYC).", "r²SCAN+rVV10 single point with band energies (8 atoms, 224 k-points, bands at 311 k-points): 19 s on 16 vCPUs (AMD EPYC).", "r²SCAN+rVV10 single point with density of states (8 atoms, 80 k-points, 640-point k-mesh for the density of states): 10 s on 16 vCPUs (AMD EPYC).", "r²SCAN+rVV10+SOC single point with density of states (8 atoms, 80 k-points, 640-point k-mesh for the density of states): 34 s on 16 vCPUs (AMD EPYC).", "Together these used 31 vCPU-minutes."]}}